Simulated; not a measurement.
{"material": "amorphous Ge₅₀Si₁₁Te₃₉", "nominal_atomic_percent": {"Ge": 50.0, "Si": 11.0, "Te": 39.0}, "how_its_cells_were_made": "A learned potential (a NEP) cooled 6 melts of about 100 atoms (starting temperature 1200 K) at 0.7 K/ps, under 0.3 GPa, and another, PET-MAD, annealed them. VASP, in r²SCAN+rVV10 without spin, then relaxed each glass's atoms and volume at 0 K. The melts were cooled under a load, which was chosen to bring six trial glasses near their measured densities. So fast a quench leaves more disorder than a real glass has, and the composition may really crystallise or unmix.", "cell": "Number 1 of 6. One cell's values scatter about the glass's.", "atoms_in_the_cell": {"Ge": 50, "Si": 11, "Te": 39}, "structure": {"method": "A learned potential's quench, last relaxed in r²SCAN+rVV10 by our DFT code.", "cubic_cell_side_angstrom": 14.295, "positions_angstrom": {"Ge": [[7.92, 3.95, 8.46], [1.55, 2.8, 13.81], [6.29, 7.59, 8.37], [6.1, 10.55, 0.89], [12.16, 13.6, 2.63], [9.43, 12.29, 8.29], [2.65, 1.68, 9.98], [10.98, 10.69, 4.62], [3.74, 2.53, 7.84], [9.66, 5.55, 4.78], [5.07, 3.14, 3.37], [6.98, 8.45, 4.54], [8.26, 1.07, 1.16], [9.83, 10.23, 6.84], [2.98, 8.37, 6.08], [1.76, 5.12, 0.52], [5.84, 3.82, 9.87], [7.93, 9.36, 11.41], [3.86, 5.27, 3.51], [9.96, 12.69, 3.41], [14.04, 8.24, 4.39], [1.08, 6.11, 11.23], [10.02, 9.19, 12.8], [11.84, 9.73, 11.21], [1.28, 12.08, 10.79], [8.69, 1.93, 3.6], [11.57, 1.35, 13.17], [13.54, 12.57, 9.22], [10.21, 8.09, 8.02], [3.28, 4.92, 7.52], [7.55, 10.33, 5.98], [2.86, 11.69, 3.36], [4.86, 0.25, 12.54], [6.02, 10.02, 7.89], [13.4, 10.52, 4.96], [3.41, 1.41, 3.77], [6.85, 2.82, 4.98], [13.99, 11.04, 7.32], [5.09, 6.75, 1.98], [4.46, 14.04, 0.71], [7.77, 4.78, 6.12], [4.18, 6.25, 5.72], [8.36, 7.61, 9.67], [8.93, 5.75, 11.17], [5.86, 1.61, 6.87], [14.23, 8.84, 8.35], [10.48, 8.89, 2.87], [7.61, 12.74, 5.26], [0.25, 1.35, 10.71], [11.62, 3.98, 1.61]], "Si": [[8.74, 7.32, 3.45], [1.12, 8.46, 10.43], [3.38, 9.43, 3.91], [10.48, 3.55, 3.72], [12.17, 8.21, 9.37], [0.74, 7.53, 6.49], [5.41, 8.98, 2.8], [6.42, 6.73, 6.16], [3.59, 10.01, 7.78], [0.45, 11.9, 3.53], [4.37, 13.52, 3.97]], "Te": [[12.78, 1.53, 1.33], [3.71, 2.83, 12.13], [7.53, 5.74, 1.86], [2.16, 12.01, 7.03], [13.44, 3.24, 12.23], [2.02, 1.59, 5.99], [13.9, 14.07, 4.54], [7.36, 14.25, 12.56], [12.42, 7.15, 2.64], [10.2, 4.0, 9.72], [3.92, 13.67, 10.19], [7.21, 11.5, 9.84], [6.9, 4.55, 12.16], [11.4, 6.29, 6.55], [12.93, 5.91, 10.08], [3.39, 9.62, 10.28], [5.93, 2.51, 0.98], [9.85, 0.27, 5.42], [7.73, 1.32, 8.59], [13.17, 0.79, 8.58], [10.22, 6.65, 13.26], [0.74, 5.04, 6.91], [3.95, 6.33, 13.99], [1.35, 4.74, 3.06], [11.18, 12.17, 10.43], [1.49, 8.61, 2.47], [14.28, 10.0, 12.2], [4.36, 6.21, 9.62], [5.21, 13.39, 6.42], [2.11, 0.86, 1.49], [6.57, 13.06, 2.8], [9.76, 10.43, 0.78], [11.93, 2.54, 5.51], [13.52, 11.76, 1.33], [6.0, 8.73, 12.97], [14.18, 6.42, 13.66], [9.72, 3.17, 14.13], [3.39, 11.36, 0.72], [0.34, 13.88, 12.58]]}}, "density": {"method": "The volume that VASP's r²SCAN+rVV10 gave after the learned potential's quench.", "known_error": "It was about 4% under the measured density in 32 chalcogenide glasses and films.", "g_per_cm3": 5.07}, "thermal_conductivity": {"method": "Calculated by the harmonic theory of Allen and Feldman, in r²SCAN+rVV10 without spin, by our plane-wave PAW DFT code. That relaxed the cell's atoms again at its volume, to 0.003 eV/Å, and found its force constants by perturbation theory, at 300 eV and Γ. They were interpolated to 4×4×4 wavevectors. The long-ranged forces of the Born charges are left out in this cell, where the filled and empty levels at that k-point, which may be a defect's, lie within 0.5 eV, and the levels there are smeared by 0.05 eV. A mode's diffusivity sums its couplings to the others by the heat flux, and we gave that sum's delta function a Gaussian's standard deviation of 0.42 meV, which is four spacings of the lower half of the modes. The modes have Bose–Einstein statistics, and the structure is frozen at every temperature. Anharmonicity, the long free paths of sound waves, any electrons' heat and a film's interfaces are left out.", "known_error": "It usually reads low, and it failed its check on changes. For about 35 chalcogenide glasses and films at room temperature, it gave a median of about 0.75 of the measured value, and 0.6 to 1.15 for eight in ten. Most bulk selenides read about 0.7, as did Ge₂Sb₂Te₅, the best-measured film, while one laboratory's films and two Te-rich glasses mostly read high. It followed the changes among bulk Ge–Ga–Se glasses, but among like tellurides it did worse than assuming none. Other temperatures are unchecked, and many such glasses soften or crystallise below 600 K.", "at_300_k_w_per_m_k": 0.162, "along_x_y_and_z_at_300_k_w_per_m_k": [0.17, 0.167, 0.15], "by_temperature_w_per_m_k": {"100 K": 0.146, "150 K": 0.155, "200 K": 0.159, "250 K": 0.161, "300 K": 0.162, "400 K": 0.163, "500 K": 0.164, "600 K": 0.164}}, "run_times": ["r²SCAN+rVV10 relaxation, perturbation theory and Allen–Feldman sums in our DFT code (100 atoms): 901 s on 16 vCPUs (AMD EPYC)."]}